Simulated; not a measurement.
{"series": "O as an interstitial at the interfaces of TiSi2 (C54)", "what_changes": "the other material or the faces that meet", "about": "These values are gathered from the members' own records, and the series may have further members that aren't given here. A pair of members is compared in the methods that have both. The methods disagree on it if two put it in opposite orders, each by more than any stated margin, and it's otherwise too close to tell if one is within that margin. Signs are counted likewise. A percentage is null where the mean size is within the margin. Agreement between methods doesn't show that they're right.", "quantities": [{"quantity": "segregation energy, in eV: the guest's lowest form at the interface less its lowest in the bulk, so negative where it's bound", "methods_and_checks": [{"for": ["coincidence interface of C54 TiSi2(001) with two sheets of graphene"], "about": "r²SCAN+rVV10 relaxations, from a learned potential's search, with the other methods as single points on those structures, scaled to their own lattices. They're at 0 K, with one guest in a small periodic cell. A guest is kept to its named sort of site, in the bulk too, though it may prefer another. In our tests on 6 cases at interfaces, twice the area moved the lowest segregation energy by 0.04 eV on average (8% of the mean size, and at most 0.11 eV), and the change in the work of separation by 0.07 eV on average (8% of the mean size, and at most 0.18 eV). Harder searches on other potentials found a form over 0.05 eV lower, in the bulk or at the interface, in none of 20 random cases, and on the faces in 4 of 20. None of those tests had a compound wire or SiO2. An added guest in a conducting compound has many forms. Too few measurements could be compared to pass or fail our segregation energies at interfaces. Against the only one, a loosely measured enthalpy at Al's interface with Al₂O₃, r²SCAN bound the guest too weakly, by 57% of the measured size."}, {"for": ["coincidence interface of C54 TiSi2(001) with Si-terminated 3C-SiC(111)", "metastable form of the coincidence interface of C54 TiSi2(001) with N-terminated wurtzite AlN(000-1)", "coincidence interface of C54 TiSi2(001) with N-terminated wurtzite AlN(000-1)", "metastable form of the coincidence interface of C54 TiSi2(001) with N-terminated TiN(111)", "coincidence interface of C54 TiSi2(001) with Ti-terminated TiN(111)", "coincidence interface of C54 TiSi2(001) with bcc Ta(110)", "coincidence interface of C54 TiSi2(001) with Ta-terminated WC-type TaN(0001)", "coincidence interface of C54 TiSi2(001) with N-terminated TiN(111)", "coincidence interface of C54 TiSi2(001) with Ru(0001)", "coherent interface of C54 TiSi2(001) with O-terminated α-quartz SiO2(0001)"], "about": "r²SCAN relaxations, from a learned potential's search, with the other methods as single points on those structures, scaled to their own lattices. They're at 0 K, with one guest in a small periodic cell. A guest is kept to its named sort of site, in the bulk too, though it may prefer another. In our tests on 6 cases at interfaces, twice the area moved the lowest segregation energy by 0.04 eV on average (8% of the mean size, and at most 0.11 eV), and the change in the work of separation by 0.07 eV on average (8% of the mean size, and at most 0.18 eV). Harder searches on other potentials found a form over 0.05 eV lower, in the bulk or at the interface, in none of 20 random cases, and on the faces in 4 of 20. None of those tests had a compound wire or SiO2. An added guest in a conducting compound has many forms. Too few measurements could be compared to pass or fail our segregation energies at interfaces. Against the only one, a loosely measured enthalpy at Al's interface with Al₂O₃, r²SCAN bound the guest too weakly, by 57% of the measured size."}, {"for": ["coincidence interface of C54 TiSi2(001) with hcp Co(0001)"], "about": "A guest is kept to its named sort of site, in the bulk too, though it may prefer another. In our tests on 6 cases at interfaces, twice the area moved the lowest segregation energy by 0.04 eV on average (8% of the mean size, and at most 0.11 eV), and the change in the work of separation by 0.07 eV on average (8% of the mean size, and at most 0.18 eV). Harder searches on other potentials found a form over 0.05 eV lower, in the bulk or at the interface, in none of 20 random cases, and on the faces in 4 of 20. None of those tests had a compound wire or SiO2. An added guest in a conducting compound has many forms. Too few measurements could be compared to pass or fail our segregation energies at interfaces. Against the only one, a loosely measured enthalpy at Al's interface with Al₂O₃, r²SCAN bound the guest too weakly, by 57% of the measured size."}], "members": [{"member": "coincidence interface of C54 TiSi2(001) with two sheets of graphene", "r²SCAN+rVV10": -2.79, "rev-vdW-DF2": -2.56, "RPBE+D4": -2.85}, {"member": "coincidence interface of C54 TiSi2(001) with Si-terminated 3C-SiC(111)", "r²SCAN": -2.46, "PBEsol": -2.2, "RPBE": -2.28}, {"member": "metastable form of the coincidence interface of C54 TiSi2(001) with N-terminated wurtzite AlN(000-1)", "note": "The clean interface is only metastable. ", "r²SCAN": -3.4, "PBEsol": -3.29, "RPBE": -3.17}, {"member": "coincidence interface of C54 TiSi2(001) with N-terminated wurtzite AlN(000-1)", "r²SCAN": -2.87, "PBEsol": -2.74, "RPBE": -2.67}, {"member": "metastable form of the coincidence interface of C54 TiSi2(001) with N-terminated TiN(111)", "note": "The clean interface is only metastable. ", "r²SCAN": -2.66, "PBEsol": -2.54, "RPBE": -2.54}, {"member": "coincidence interface of C54 TiSi2(001) with Ti-terminated TiN(111)", "note": "In r²SCAN, at the interface, the final single point has forces of up to 0.46 eV/Å, so the form may lie somewhat lower. In r²SCAN, PBEsol and RPBE, at the interface, the cell without the guest is magnetic, which may be an artefact.", "r²SCAN": -2.77, "PBEsol": -2.68, "RPBE": -2.58}, {"member": "coincidence interface of C54 TiSi2(001) with bcc Ta(110)", "r²SCAN": -2.97, "PBEsol": -2.89, "RPBE": -2.73}, {"member": "coincidence interface of C54 TiSi2(001) with Ta-terminated WC-type TaN(0001)", "note": "In r²SCAN, at the interface, the cell without the guest is magnetic, which may be an artefact.", "r²SCAN": -2.44, "PBEsol": -2.18, "RPBE": -2.23}, {"member": "coincidence interface of C54 TiSi2(001) with N-terminated TiN(111)", "r²SCAN": -2.6, "PBEsol": -2.42, "RPBE": -2.4}, {"member": "coincidence interface of C54 TiSi2(001) with hcp Co(0001)"}, {"member": "coincidence interface of C54 TiSi2(001) with Ru(0001)", "r²SCAN": -0.56, "PBEsol": -0.57, "RPBE": -0.55}, {"member": "coherent interface of C54 TiSi2(001) with O-terminated α-quartz SiO2(0001)", "r²SCAN": -2.89, "PBEsol": -2.61, "RPBE": -2.72}]}, {"quantity": "change in the ideal work of separation, in eV for each guest, when the interface is parted into two free faces, with the guest on the face of the wire", "methods_and_checks": [{"for": ["coincidence interface of C54 TiSi2(001) with two sheets of graphene"], "about": "r²SCAN+rVV10 relaxations, from a learned potential's search, with the other methods as single points on those structures, scaled to their own lattices. They're at 0 K, with one guest in a small periodic cell. A guest is kept to its named sort of site, in the bulk too, though it may prefer another. In our tests on 6 cases at interfaces, twice the area moved the lowest segregation energy by 0.04 eV on average (8% of the mean size, and at most 0.11 eV), and the change in the work of separation by 0.07 eV on average (8% of the mean size, and at most 0.18 eV). Harder searches on other potentials found a form over 0.05 eV lower, in the bulk or at the interface, in none of 20 random cases, and on the faces in 4 of 20. None of those tests had a compound wire or SiO2. An added guest in a conducting compound has many forms. This sort missed its lab check, of the sign of a guest's effect on adhesion. With the guest in the lowest form that counted on either face, r²SCAN (in some cases r²SCAN+rVV10) had the right sign in 12 of 13 cases where it lowers a measured adhesion, and in 6 of 11 where it raises one (3 of 11 before we found values on oxides' faces unsound, and stopped counting them). With the guest kept on the wire's face those were 9 of 13 and 9 of 11. Most of the measurements are loose, and a bare face can be far more reactive than a real one."}, {"for": ["coincidence interface of C54 TiSi2(001) with Si-terminated 3C-SiC(111)", "metastable form of the coincidence interface of C54 TiSi2(001) with N-terminated TiN(111)", "coincidence interface of C54 TiSi2(001) with Ti-terminated TiN(111)", "coincidence interface of C54 TiSi2(001) with bcc Ta(110)", "coincidence interface of C54 TiSi2(001) with Ta-terminated WC-type TaN(0001)", "coincidence interface of C54 TiSi2(001) with N-terminated TiN(111)", "coincidence interface of C54 TiSi2(001) with Ru(0001)", "coherent interface of C54 TiSi2(001) with O-terminated α-quartz SiO2(0001)"], "about": "r²SCAN relaxations, from a learned potential's search, with the other methods as single points on those structures, scaled to their own lattices. They're at 0 K, with one guest in a small periodic cell. A guest is kept to its named sort of site, in the bulk too, though it may prefer another. In our tests on 6 cases at interfaces, twice the area moved the lowest segregation energy by 0.04 eV on average (8% of the mean size, and at most 0.11 eV), and the change in the work of separation by 0.07 eV on average (8% of the mean size, and at most 0.18 eV). Harder searches on other potentials found a form over 0.05 eV lower, in the bulk or at the interface, in none of 20 random cases, and on the faces in 4 of 20. None of those tests had a compound wire or SiO2. An added guest in a conducting compound has many forms. This sort missed its lab check, of the sign of a guest's effect on adhesion. With the guest in the lowest form that counted on either face, r²SCAN (in some cases r²SCAN+rVV10) had the right sign in 12 of 13 cases where it lowers a measured adhesion, and in 6 of 11 where it raises one (3 of 11 before we found values on oxides' faces unsound, and stopped counting them). With the guest kept on the wire's face those were 9 of 13 and 9 of 11. Most of the measurements are loose, and a bare face can be far more reactive than a real one."}, {"for": ["coincidence interface of C54 TiSi2(001) with hcp Co(0001)"], "about": "A guest is kept to its named sort of site, in the bulk too, though it may prefer another. In our tests on 6 cases at interfaces, twice the area moved the lowest segregation energy by 0.04 eV on average (8% of the mean size, and at most 0.11 eV), and the change in the work of separation by 0.07 eV on average (8% of the mean size, and at most 0.18 eV). Harder searches on other potentials found a form over 0.05 eV lower, in the bulk or at the interface, in none of 20 random cases, and on the faces in 4 of 20. None of those tests had a compound wire or SiO2. An added guest in a conducting compound has many forms. This sort missed its lab check, of the sign of a guest's effect on adhesion. With the guest in the lowest form that counted on either face, r²SCAN (in some cases r²SCAN+rVV10) had the right sign in 12 of 13 cases where it lowers a measured adhesion, and in 6 of 11 where it raises one (3 of 11 before we found values on oxides' faces unsound, and stopped counting them). With the guest kept on the wire's face those were 9 of 13 and 9 of 11. Most of the measurements are loose, and a bare face can be far more reactive than a real one."}], "members": [{"member": "coincidence interface of C54 TiSi2(001) with two sheets of graphene", "note": "In a form that counts on the faces, the pushed Si atom lies 4.2 Å from the guest. So they're nearly two separate defects, which may gain more by parting further than was allowed. The host's moves on the faces count from a stored cell, which moves by up to 1.5 Å with no guest. So its faces are metastable, and the value of a guest that disturbs them is unsure by up to about 0.4 eV.", "r²SCAN+rVV10": -0.64, "rev-vdW-DF2": -0.68, "RPBE+D4": -0.81}, {"member": "coincidence interface of C54 TiSi2(001) with Si-terminated 3C-SiC(111)", "note": "In r²SCAN, PBEsol and RPBE, on the faces, the cell without the guest is magnetic, and the guest can change its moments. ", "r²SCAN": -0.93, "PBEsol": -1.21, "RPBE": -1.12}, {"member": "metastable form of the coincidence interface of C54 TiSi2(001) with N-terminated TiN(111)", "note": "The clean interface is only metastable. Relaxed again without the guest, the host of the form on the TiSi2 ends in another form, 0.66 eV below the clean parted cell in r²SCAN. The guest's energies there count from that host. If it takes that form only once the guest has gone, they're too high by as much. Relaxed again without the guest, the host of the form on the TiN ends in another form, 0.46 eV below the clean parted cell in r²SCAN. The guest's energies there count from that host. If it takes that form only once the guest has gone, they're too high by as much. In r²SCAN, PBEsol and RPBE, on the faces, the cell without the guest is magnetic, and the guest can change its moments. In r²SCAN and RPBE, on the faces, the cell without the guest is magnetic, which may be an artefact. The clean TiSi2 parts more easily within itself, so this isn't where the joint would break, and its own atoms may also gain by staying on the other face. So its faces are metastable, and the value of a guest that disturbs them is unsure by up to about 1.8 eV.", "r²SCAN": -2.51, "PBEsol": -2.56, "RPBE": -2.45}, {"member": "coincidence interface of C54 TiSi2(001) with Ti-terminated TiN(111)", "note": "In r²SCAN, at the interface, the final single point has forces of up to 0.46 eV/Å, so the form may lie somewhat lower. In r²SCAN, PBEsol and RPBE, at the interface, the cell without the guest is magnetic, which may be an artefact. In r²SCAN, PBEsol and RPBE, on the faces, the cell without the guest is magnetic, and the guest can change its moments. The clean TiSi2 parts more easily within itself, so this isn't where the joint would break, and its own atoms may also gain by staying on the other face.", "r²SCAN": -0.23, "PBEsol": -0.26, "RPBE": -0.52}, {"member": "coincidence interface of C54 TiSi2(001) with bcc Ta(110)", "note": "The clean TiSi2 parts more easily within itself, so this isn't where the joint would break, and its own atoms may also gain by staying on the other face.", "r²SCAN": -0.47, "PBEsol": -0.45, "RPBE": -0.59}, {"member": "coincidence interface of C54 TiSi2(001) with Ta-terminated WC-type TaN(0001)", "note": "In r²SCAN, at the interface, the cell without the guest is magnetic, which may be an artefact. A form that counts on the faces moves three or more of the host's atoms by over 0.6 Å in this narrow cell, so its energy may depend on the coverage. In r²SCAN, on the faces, the cell without the guest is magnetic, which may be an artefact. The clean TiSi2 parts more easily within itself, so this isn't where the joint would break, and its own atoms may also gain by staying on the other face.", "r²SCAN": -0.6, "PBEsol": -0.36, "RPBE": -0.78}, {"member": "coincidence interface of C54 TiSi2(001) with N-terminated TiN(111)", "note": "A form that counts on the faces moves three or more of the host's atoms by over 0.6 Å in this narrow cell, so its energy may depend on the coverage. Relaxed again without the guest, the host of the form on the TiN ends in another form, 0.46 eV below the clean parted cell in r²SCAN. The guest's energies there count from that host. If it takes that form only once the guest has gone, they're too high by as much. In r²SCAN and RPBE, on the faces, the cell without the guest is magnetic, which may be an artefact. The clean TiSi2 parts more easily within itself, so this isn't where the joint would break, and its own atoms may also gain by staying on the other face. So its faces are metastable, and the value of a guest that disturbs them is unsure by up to about 3.9 eV.", "r²SCAN": -1.62, "PBEsol": -1.78, "RPBE": -1.83}, {"member": "coincidence interface of C54 TiSi2(001) with hcp Co(0001)"}, {"member": "coincidence interface of C54 TiSi2(001) with Ru(0001)", "note": "The clean TiSi2 parts more easily within itself, so this isn't where the joint would break, and its own atoms may also gain by staying on the other face.", "r²SCAN": -2.52, "PBEsol": -2.31, "RPBE": -2.52}, {"member": "coherent interface of C54 TiSi2(001) with O-terminated α-quartz SiO2(0001)", "note": "Relaxed again without the guest, the host of the form on the TiSi2 ends in another form, 0.34 eV below the clean parted cell in r²SCAN. The guest's energies there count from that host. If it takes that form only once the guest has gone, they're too high by as much. In r²SCAN and RPBE, on the faces, the cell without the guest is magnetic, which may be an artefact. The clean TiSi2 parts more easily within itself, so this isn't where the joint would break, and its own atoms may also gain by staying on the other face. So its faces are metastable, and the value of a guest that disturbs them is unsure by up to about 1.6 eV. The bare oxygen-rich face is far more reactive than a real one, and the lowest way of pairing its oxygens wasn't searched for.", "r²SCAN": -1.25, "PBEsol": -1.47, "RPBE": -1.5}]}, {"quantity": "change in the ideal work of separation, in eV for each guest, when the interface is parted into two free faces, with the guest on the face of the other material", "methods_and_checks": [{"for": ["coincidence interface of C54 TiSi2(001) with two sheets of graphene"], "about": "r²SCAN+rVV10 relaxations, from a learned potential's search, with the other methods as single points on those structures, scaled to their own lattices. They're at 0 K, with one guest in a small periodic cell. A guest is kept to its named sort of site, in the bulk too, though it may prefer another. In our tests on 6 cases at interfaces, twice the area moved the lowest segregation energy by 0.04 eV on average (8% of the mean size, and at most 0.11 eV), and the change in the work of separation by 0.07 eV on average (8% of the mean size, and at most 0.18 eV). Harder searches on other potentials found a form over 0.05 eV lower, in the bulk or at the interface, in none of 20 random cases, and on the faces in 4 of 20. None of those tests had a compound wire or SiO2. An added guest in a conducting compound has many forms. This sort missed its lab check, of the sign of a guest's effect on adhesion. With the guest in the lowest form that counted on either face, r²SCAN (in some cases r²SCAN+rVV10) had the right sign in 12 of 13 cases where it lowers a measured adhesion, and in 6 of 11 where it raises one (3 of 11 before we found values on oxides' faces unsound, and stopped counting them). With the guest kept on the wire's face those were 9 of 13 and 9 of 11. Most of the measurements are loose, and a bare face can be far more reactive than a real one."}, {"for": ["coincidence interface of C54 TiSi2(001) with Si-terminated 3C-SiC(111)", "metastable form of the coincidence interface of C54 TiSi2(001) with N-terminated TiN(111)", "coincidence interface of C54 TiSi2(001) with Ti-terminated TiN(111)", "coincidence interface of C54 TiSi2(001) with bcc Ta(110)", "coincidence interface of C54 TiSi2(001) with Ta-terminated WC-type TaN(0001)", "coincidence interface of C54 TiSi2(001) with N-terminated TiN(111)", "coincidence interface of C54 TiSi2(001) with Ru(0001)"], "about": "r²SCAN relaxations, from a learned potential's search, with the other methods as single points on those structures, scaled to their own lattices. They're at 0 K, with one guest in a small periodic cell. A guest is kept to its named sort of site, in the bulk too, though it may prefer another. In our tests on 6 cases at interfaces, twice the area moved the lowest segregation energy by 0.04 eV on average (8% of the mean size, and at most 0.11 eV), and the change in the work of separation by 0.07 eV on average (8% of the mean size, and at most 0.18 eV). Harder searches on other potentials found a form over 0.05 eV lower, in the bulk or at the interface, in none of 20 random cases, and on the faces in 4 of 20. None of those tests had a compound wire or SiO2. An added guest in a conducting compound has many forms. This sort missed its lab check, of the sign of a guest's effect on adhesion. With the guest in the lowest form that counted on either face, r²SCAN (in some cases r²SCAN+rVV10) had the right sign in 12 of 13 cases where it lowers a measured adhesion, and in 6 of 11 where it raises one (3 of 11 before we found values on oxides' faces unsound, and stopped counting them). With the guest kept on the wire's face those were 9 of 13 and 9 of 11. Most of the measurements are loose, and a bare face can be far more reactive than a real one."}, {"for": ["coincidence interface of C54 TiSi2(001) with hcp Co(0001)"], "about": "A guest is kept to its named sort of site, in the bulk too, though it may prefer another. In our tests on 6 cases at interfaces, twice the area moved the lowest segregation energy by 0.04 eV on average (8% of the mean size, and at most 0.11 eV), and the change in the work of separation by 0.07 eV on average (8% of the mean size, and at most 0.18 eV). Harder searches on other potentials found a form over 0.05 eV lower, in the bulk or at the interface, in none of 20 random cases, and on the faces in 4 of 20. None of those tests had a compound wire or SiO2. An added guest in a conducting compound has many forms. This sort missed its lab check, of the sign of a guest's effect on adhesion. With the guest in the lowest form that counted on either face, r²SCAN (in some cases r²SCAN+rVV10) had the right sign in 12 of 13 cases where it lowers a measured adhesion, and in 6 of 11 where it raises one (3 of 11 before we found values on oxides' faces unsound, and stopped counting them). With the guest kept on the wire's face those were 9 of 13 and 9 of 11. Most of the measurements are loose, and a bare face can be far more reactive than a real one."}], "members": [{"member": "coincidence interface of C54 TiSi2(001) with two sheets of graphene", "note": "In a form that counts on the faces, the pushed Si atom lies 4.2 Å from the guest. So they're nearly two separate defects, which may gain more by parting further than was allowed. The host's moves on the faces count from a stored cell, which moves by up to 1.5 Å with no guest. So its faces are metastable, and the value of a guest that disturbs them is unsure by up to about 0.4 eV.", "r²SCAN+rVV10": 5.0, "rev-vdW-DF2": 4.72, "RPBE+D4": 4.61}, {"member": "coincidence interface of C54 TiSi2(001) with Si-terminated 3C-SiC(111)", "note": "In r²SCAN, PBEsol and RPBE, on the faces, the cell without the guest is magnetic, and the guest can change its moments. ", "r²SCAN": -0.2, "PBEsol": -0.73, "RPBE": -0.59}, {"member": "metastable form of the coincidence interface of C54 TiSi2(001) with N-terminated TiN(111)", "note": "The clean interface is only metastable. Relaxed again without the guest, the host of the form on the TiSi2 ends in another form, 0.66 eV below the clean parted cell in r²SCAN. The guest's energies there count from that host. If it takes that form only once the guest has gone, they're too high by as much. Relaxed again without the guest, the host of the form on the TiN ends in another form, 0.46 eV below the clean parted cell in r²SCAN. The guest's energies there count from that host. If it takes that form only once the guest has gone, they're too high by as much. In r²SCAN, PBEsol and RPBE, on the faces, the cell without the guest is magnetic, and the guest can change its moments. In r²SCAN and RPBE, on the faces, the cell without the guest is magnetic, which may be an artefact. The clean TiSi2 parts more easily within itself, so this isn't where the joint would break, and its own atoms may also gain by staying on the other face. So its faces are metastable, and the value of a guest that disturbs them is unsure by up to about 1.8 eV.", "r²SCAN": 3.41, "PBEsol": 3.59, "RPBE": 2.61}, {"member": "coincidence interface of C54 TiSi2(001) with Ti-terminated TiN(111)", "note": "In r²SCAN, at the interface, the final single point has forces of up to 0.46 eV/Å, so the form may lie somewhat lower. In r²SCAN, PBEsol and RPBE, at the interface, the cell without the guest is magnetic, which may be an artefact. In r²SCAN, PBEsol and RPBE, on the faces, the cell without the guest is magnetic, and the guest can change its moments. The clean TiSi2 parts more easily within itself, so this isn't where the joint would break, and its own atoms may also gain by staying on the other face.", "r²SCAN": -1.69, "PBEsol": -1.72, "RPBE": -1.82}, {"member": "coincidence interface of C54 TiSi2(001) with bcc Ta(110)", "note": "The clean TiSi2 parts more easily within itself, so this isn't where the joint would break, and its own atoms may also gain by staying on the other face.", "r²SCAN": -1.36, "PBEsol": -1.21, "RPBE": -1.46}, {"member": "coincidence interface of C54 TiSi2(001) with Ta-terminated WC-type TaN(0001)", "note": "In r²SCAN, at the interface, the cell without the guest is magnetic, which may be an artefact. A form that counts on the faces moves three or more of the host's atoms by over 0.6 Å in this narrow cell, so its energy may depend on the coverage. In r²SCAN, on the faces, the cell without the guest is magnetic, which may be an artefact. The clean TiSi2 parts more easily within itself, so this isn't where the joint would break, and its own atoms may also gain by staying on the other face.", "r²SCAN": -2.12, "PBEsol": -2.23, "RPBE": -2.2}, {"member": "coincidence interface of C54 TiSi2(001) with N-terminated TiN(111)", "note": "A form that counts on the faces moves three or more of the host's atoms by over 0.6 Å in this narrow cell, so its energy may depend on the coverage. Relaxed again without the guest, the host of the form on the TiN ends in another form, 0.46 eV below the clean parted cell in r²SCAN. The guest's energies there count from that host. If it takes that form only once the guest has gone, they're too high by as much. In r²SCAN and RPBE, on the faces, the cell without the guest is magnetic, which may be an artefact. The clean TiSi2 parts more easily within itself, so this isn't where the joint would break, and its own atoms may also gain by staying on the other face. So its faces are metastable, and the value of a guest that disturbs them is unsure by up to about 3.9 eV.", "r²SCAN": 3.35, "PBEsol": 3.47, "RPBE": 2.46}, {"member": "coincidence interface of C54 TiSi2(001) with hcp Co(0001)"}, {"member": "coincidence interface of C54 TiSi2(001) with Ru(0001)", "note": "The clean TiSi2 parts more easily within itself, so this isn't where the joint would break, and its own atoms may also gain by staying on the other face.", "r²SCAN": -1.51, "PBEsol": -1.57, "RPBE": -1.55}]}]}